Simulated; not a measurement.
{"formula": "BaTi4Se8", "space_group": "R-3m", "property": "plasma frequency and Fermi velocity", "method": {"name": "r²SCAN+rVV10", "program": "The DFT code and BoltzTraP2 26.3.1", "known_error": "In our tests on 28 metals, its plasma frequencies missed the measured ones by 13% in the median and were mostly too high, most of all in the magnets Fe and FeSn, at 1.7 and 2.6 times the measured."}, "notes": ["BoltzTraP2 interpolated the bands from 3598 irreducible k-points. The sums over the Fermi surface are at 300 K, without spin–orbit coupling. The plasma frequency is Drude's, unscreened. All electrons are taken to have one mean free path λ, which isn't calculated. Correlations that make electrons heavier are left out.", "These are the figures of the magnetic order that is given, and can change much with that order.", "The remaining notes are on the crystal's structure and ground state.", "Without a U, r²SCAN+rVV10 can turn an insulating sulfide or selenide with moments into a metal, as r²SCAN did GaV₄S₈ in our tests, though most such metals had no gap in HSE06 either."], "caution": "The crystal's structure or ground state is in some doubt; see the notes after the results.", "values": {"plasma_frequency_eV": 1.73, "rms_fermi_velocity_1e5_m_per_s": 2.28, "resistivity_times_mean_free_path_1e-16_ohm_m2": 41.3, "lowest_plasma_frequency_eV": 0.36, "highest_plasma_frequency_eV": 2.11, "resistivity_times_mean_free_path_along_best_axis_1e-16_ohm_m2": 28.1, "resistivity_times_mean_free_path_along_worst_axis_1e-16_ohm_m2": 712, "spin_polarisation_of_current_percent": 89}, "structure": {"cell": {"a": 7.211, "c": 23.406}, "sites": [["Ba", "3a", 0, 0, 0], ["Ti", "3b", 0, 0, 0.5], ["Ti", "9d", 0.5, 0, 0.5], ["Se", "6c", 0, 0, 0.2311], ["Se", "18h", 0.1641, 0.8359, 0.5646]], "relaxed_in": "r²SCAN+rVV10", "starting_structure": "a calculated one from the Alexandria database"}, "ground_state": {"method": "r²SCAN+rVV10", "program": "dft", "energy_above_hull_meV_per_atom": 22, "magnetic_order": "ferromagnetic", "kind_of_order_is_decided_in_this_method": false}, "notes_on_the_results": {"notes": ["The plasma frequency is 2.11 eV in the ab plane and 0.36 along c, with a root mean square of 1.73.", "The resistivity times λ is 28.1 × 10⁻¹⁶ Ω m² in the ab plane and 712 along c, with a harmonic mean of 41.3.", "The mean plasma frequency is 1.68 eV for the majority spin and 0.41 eV for the minority spin, which add in squares. In these sums the two spins have 0.54 and 0.06 states per eV and atom, with root-mean-square velocities of 2.32 and 1.80 × 10⁵ m/s. With one relaxation time, the current's spin polarisation is 89%, in favour of the majority spin.", "The remaining notes are on the crystal's structure and ground state.", "The magnetic order is undecided, since the lowest states are too close to rank with confidence. DFT often gives a metal weak moments that the real one lacks, so this one's may not be real."]}, "run_times": {"this_property": ["r²SCAN+rVV10 single point with band energies, 17 runs (13 atoms, 400 k-points, spin-polarised): from 34 s (bands at 32 k-points) to 96 s (bands at 599 k-points) on 16 vCPUs (AMD EPYC), summing to 22 min.", "BoltzTraP2, band interpolation and Boltzmann transport, 5 runs (13 atoms, 11 bands): from 3 s (198 irreducible k-points) to 12 s (1,183 irreducible k-points) on 4 vCPUs (AMD EPYC), summing to 28 s.", "BoltzTraP2, band interpolation and Boltzmann transport (13 atoms, 11 bands, 3,598 irreducible k-points): 50 s on 32 vCPUs (Intel Xeon).", "Together these used 6.3 vCPU-hours."]}}